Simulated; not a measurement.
{"series": "The ions of IrCl(CO)ₙ, in the gas", "what_changes": "the number of CO ligands, n", "about": "These values are gathered from the members' own records, and the series may have further members that aren't given here. A pair of members is compared in the methods that have both. The methods disagree on it if two put it in opposite orders, each by more than any stated margin, and it's otherwise too close to tell if one is within that margin. Signs are counted likewise. A percentage is null where the mean size is within the margin. Agreement between methods doesn't show that they're right.", "quantities": [{"quantity": "the vertical ionisation energy, in eV", "methods_and_checks": ["Single points in PySCF, in a triple-zeta basis with diffuse functions (quadruple zeta for CCSD(T)), on ωB97X-D3(BJ) structures, with a shared spin–orbit shift and, unless the value is vertical, zero-point energy. A member may never have been made. The check that follows covers only the members that are marked as within it. On 24 measured vertical ionisation energies of transition metals' compounds (d⁰ and d¹⁰ halides and oxides, metallocenes and two carbonyls), ωB97M-V is off by a mean of 0.22 eV (2.3%), which passes the limit of 5% that was set beforehand, as do its trends."], "members": [{"member": "IrCl", "note": "The lowest state of IrCl⁺ at the neutral's structure differs from the neutral's by more than one electron's orbital, so a spectrum's first strong band may be another's.", "ωB97M-V": 9.13, "PBE0-D3(BJ)": 9.03, "r²SCAN-D4": 9.11, "B2GP-PLYP-D3(BJ)": 9.12, "CCSD(T)": 9.08}, {"member": "IrCl(CO)", "ωB97M-V": 9.74, "PBE0-D3(BJ)": 9.69, "r²SCAN-D4": 9.66, "B2GP-PLYP-D3(BJ)": 9.78, "CCSD(T)": 9.79}, {"member": "IrCl(CO)2", "ωB97M-V": 9.5, "PBE0-D3(BJ)": 9.55, "r²SCAN-D4": 9.56, "B2GP-PLYP-D3(BJ)": 9.77, "CCSD(T)": 9.69}, {"member": "IrCl(CO)3", "ωB97M-V": 9.06, "PBE0-D3(BJ)": 9.16, "r²SCAN-D4": 9.18, "B2GP-PLYP-D3(BJ)": 9.35, "CCSD(T)": 9.24}], "agreement": {"margin": 0.05, "all methods": {"on_each_member's_sign": {"agree": 4, "disagree": 0}, "on_each_pair's_order": {"agree": 4, "disagree": 1, "too_close_to_tell": 1}}, "PBE0-D3(BJ) against ωB97M-V": {"on_each_member's_sign": {"agree": 4, "disagree": 0}, "on_each_pair's_order": {"agree": 5, "disagree": 1}, "mean_difference": 0.0, "mean_absolute_difference_as_percent_of_the_mean_size": 0.8, "mean_absolute_difference_in_changes_between_members_as_percent_of_their_mean_size": 29.0}, "r²SCAN-D4 against ωB97M-V": {"on_each_member's_sign": {"agree": 4, "disagree": 0}, "on_each_pair's_order": {"agree": 5, "disagree": 1}, "mean_difference": 0.02, "mean_absolute_difference_as_percent_of_the_mean_size": 0.7, "mean_absolute_difference_in_changes_between_members_as_percent_of_their_mean_size": 28.2}, "B2GP-PLYP-D3(BJ) against ωB97M-V": {"on_each_member's_sign": {"agree": 4, "disagree": 0}, "on_each_pair's_order": {"agree": 4, "disagree": 1, "too_close_to_tell": 1}, "mean_difference": 0.147, "mean_absolute_difference_as_percent_of_the_mean_size": 1.6, "mean_absolute_difference_in_changes_between_members_as_percent_of_their_mean_size": 46.9}, "CCSD(T) against ωB97M-V": {"on_each_member's_sign": {"agree": 4, "disagree": 0}, "on_each_pair's_order": {"agree": 5, "disagree": 1}, "mean_difference": 0.0925, "mean_absolute_difference_as_percent_of_the_mean_size": 1.3, "mean_absolute_difference_in_changes_between_members_as_percent_of_their_mean_size": 35.3}}}, {"quantity": "the adiabatic ionisation energy, in eV", "methods_and_checks": ["Single points in PySCF, in a triple-zeta basis with diffuse functions (quadruple zeta for CCSD(T)), on ωB97X-D3(BJ) structures, with a shared spin–orbit shift and, unless the value is vertical, zero-point energy. A member may never have been made. Each ion has the lowest form that any start reached. Other isomers weren't searched for, and may lie lower. The check that follows covers only the members that are marked as within it. On 23 measured adiabatic ionisation energies of transition metals' compounds (small oxides, carbonyls, Cp compounds and three monofluorides), ωB97M-V is off by a mean of 0.22 eV (2.9%), which passes the limit of 5% that was set beforehand, as do its trends."], "members": [{"member": "IrCl", "ωB97M-V": 9.02, "PBE0-D3(BJ)": 8.96, "r²SCAN-D4": 9.05, "B2GP-PLYP-D3(BJ)": 9.09, "CCSD(T)": 9.03}, {"member": "IrCl(CO)", "ωB97M-V": 9.22, "PBE0-D3(BJ)": 9.22, "r²SCAN-D4": 9.15, "B2GP-PLYP-D3(BJ)": 9.23, "CCSD(T)": 9.2}, {"member": "IrCl(CO)2", "ωB97M-V": 9.26, "PBE0-D3(BJ)": 9.41, "r²SCAN-D4": 9.44, "B2GP-PLYP-D3(BJ)": 9.68, "CCSD(T)": 9.53}, {"member": "IrCl(CO)3", "ωB97M-V": 8.9, "PBE0-D3(BJ)": 9.04, "r²SCAN-D4": 9.09, "B2GP-PLYP-D3(BJ)": 9.29, "CCSD(T)": 9.11}], "agreement": {"margin": 0.05, "all methods": {"on_each_member's_sign": {"agree": 4, "disagree": 0}, "on_each_pair's_order": {"agree": 3, "disagree": 2, "too_close_to_tell": 1}}, "PBE0-D3(BJ) against ωB97M-V": {"on_each_member's_sign": {"agree": 4, "disagree": 0}, "on_each_pair's_order": {"agree": 4, "disagree": 1, "too_close_to_tell": 1}, "mean_difference": 0.0575, "mean_absolute_difference_as_percent_of_the_mean_size": 1.0, "mean_absolute_difference_in_changes_between_members_as_percent_of_their_mean_size": 60.2}, "r²SCAN-D4 against ωB97M-V": {"on_each_member's_sign": {"agree": 4, "disagree": 0}, "on_each_pair's_order": {"agree": 4, "disagree": 0, "too_close_to_tell": 2}, "mean_difference": 0.0825, "mean_absolute_difference_as_percent_of_the_mean_size": 1.3, "mean_absolute_difference_in_changes_between_members_as_percent_of_their_mean_size": 72.7}, "B2GP-PLYP-D3(BJ) against ωB97M-V": {"on_each_member's_sign": {"agree": 4, "disagree": 0}, "on_each_pair's_order": {"agree": 3, "disagree": 2, "too_close_to_tell": 1}, "mean_difference": 0.222, "mean_absolute_difference_as_percent_of_the_mean_size": 2.4, "mean_absolute_difference_in_changes_between_members_as_percent_of_their_mean_size": 121.1}, "CCSD(T) against ωB97M-V": {"on_each_member's_sign": {"agree": 4, "disagree": 0}, "on_each_pair's_order": {"agree": 4, "disagree": 1, "too_close_to_tell": 1}, "mean_difference": 0.117, "mean_absolute_difference_as_percent_of_the_mean_size": 1.4, "mean_absolute_difference_in_changes_between_members_as_percent_of_their_mean_size": 83.6}}}, {"quantity": "the adiabatic electron affinity, in eV", "methods_and_checks": ["Single points in PySCF, in a triple-zeta basis with diffuse functions (quadruple zeta for CCSD(T)), on ωB97X-D3(BJ) structures, with a shared spin–orbit shift and, unless the value is vertical, zero-point energy. A member may never have been made. Each ion has the lowest form that any start reached. Other isomers weren't searched for, and may lie lower. The check that follows covers only the members that are marked as within it. On 36 measured adiabatic electron affinities of transition metals' compounds (mostly oxides and carbonyls, with only two halides), ωB97M-V is off by a mean of 0.20 eV (9.8%), which passes the limit of 12% that was set beforehand, as do its trends."], "members": [{"member": "IrCl", "note": "The spin–orbit shift, which is only rough for a transition metal's ions, is 0.16 eV for this value. The doublet of IrCl⁻ lies too close to its quartet to be sure of its spin.", "ωB97M-V": 1.75, "PBE0-D3(BJ)": 1.84, "r²SCAN-D4": 1.94, "B2GP-PLYP-D3(BJ)": 1.87, "CCSD(T)": 1.99}, {"member": "IrCl(CO)", "ωB97M-V": 3.15, "PBE0-D3(BJ)": 3.15, "r²SCAN-D4": 3.26, "B2GP-PLYP-D3(BJ)": 3.46, "CCSD(T)": 3.39}, {"member": "IrCl(CO)2", "ωB97M-V": 2.02, "PBE0-D3(BJ)": 2.07, "r²SCAN-D4": 2.15, "B2GP-PLYP-D3(BJ)": 2.16, "CCSD(T)": 2.07}, {"member": "IrCl(CO)3", "ωB97M-V": 1.5, "PBE0-D3(BJ)": 1.7, "r²SCAN-D4": 1.83, "B2GP-PLYP-D3(BJ)": 1.56, "CCSD(T)": 1.49}], "agreement": {"margin": 0.05, "all methods": {"on_each_member's_sign": {"agree": 4, "disagree": 0}, "on_each_pair's_order": {"agree": 6, "disagree": 0}}, "PBE0-D3(BJ) against ωB97M-V": {"on_each_member's_sign": {"agree": 4, "disagree": 0}, "on_each_pair's_order": {"agree": 6, "disagree": 0}, "mean_difference": 0.085, "mean_absolute_difference_as_percent_of_the_mean_size": 4.0, "mean_absolute_difference_in_changes_between_members_as_percent_of_their_mean_size": 12.3}, "r²SCAN-D4 against ωB97M-V": {"on_each_member's_sign": {"agree": 4, "disagree": 0}, "on_each_pair's_order": {"agree": 6, "disagree": 0}, "mean_difference": 0.19, "mean_absolute_difference_as_percent_of_the_mean_size": 9.0, "mean_absolute_difference_in_changes_between_members_as_percent_of_their_mean_size": 13.8}, "B2GP-PLYP-D3(BJ) against ωB97M-V": {"on_each_member's_sign": {"agree": 4, "disagree": 0}, "on_each_pair's_order": {"agree": 6, "disagree": 0}, "mean_difference": 0.158, "mean_absolute_difference_as_percent_of_the_mean_size": 7.5, "mean_absolute_difference_in_changes_between_members_as_percent_of_their_mean_size": 14.8}, "CCSD(T) against ωB97M-V": {"on_each_member's_sign": {"agree": 4, "disagree": 0}, "on_each_pair's_order": {"agree": 6, "disagree": 0}, "mean_difference": 0.13, "mean_absolute_difference_as_percent_of_the_mean_size": 6.4, "mean_absolute_difference_in_changes_between_members_as_percent_of_their_mean_size": 18.0}}}, {"quantity": "the peak of the total cross section for ionisation by electrons, in Å²", "methods_and_checks": ["The binary-encounter-Bethe (BEB) model, on PySCF's Hartree–Fock orbitals with its threshold moved to DFT's ionisation energy, or on G₀W₀'s levels from ωB97X-D3(BJ). Both have core potentials beyond Ne. On 1 measured peak cross section of a transition metal's compound, BEB on Hartree–Fock's levels is off by 0.30 Å² (2.0%), but that is too few to judge."], "members": [{"member": "IrCl", "BEB on Hartree–Fock's levels": 9.42, "BEB on G₀W₀'s levels": 11.0}, {"member": "IrCl(CO)", "BEB on Hartree–Fock's levels": 11.2, "BEB on G₀W₀'s levels": 12.8}, {"member": "IrCl(CO)2", "BEB on Hartree–Fock's levels": 13.1, "BEB on G₀W₀'s levels": 15.2}, {"member": "IrCl(CO)3", "BEB on Hartree–Fock's levels": 15.9, "BEB on G₀W₀'s levels": 18.6}], "agreement": {"BEB on G₀W₀'s levels against BEB on Hartree–Fock's levels": {"on_each_member's_sign": {"agree": 4, "disagree": 0}, "on_each_pair's_order": {"agree": 6, "disagree": 0}, "mean_difference": 2.0, "mean_absolute_difference_as_percent_of_the_mean_size": 16.1, "mean_absolute_difference_in_changes_between_members_as_percent_of_their_mean_size": 18.1}}}, {"quantity": "the mean static electronic polarisability, in Å³", "methods_and_checks": ["ωB97M-V without its VV10 term, in PySCF, with all electrons in x2c-TZVPPall and diffuse functions. The polarisability is the electronic part alone, from the dipole in small static fields. The check that follows covers only the members that are marked as within it. On 16 measured polarisabilities (of hydrides, halides, three metallocenes and OsO4), ωB97M-V is off by a mean of 0.31 Å³ (3.6%), which passes the limit of 6% that was set beforehand, as do its trends."], "members": [{"member": "IrCl", "ωB97M-V": 8.21}, {"member": "IrCl(CO)", "ωB97M-V": 10.2}, {"member": "IrCl(CO)2", "ωB97M-V": 12.0}, {"member": "IrCl(CO)3", "ωB97M-V": 14.4}]}]}